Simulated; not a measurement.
{"formula": "TlPbCoCl5", "space_group": "C2/c", "property": "relaxed structure and formation energy", "method": {"name": "r²SCAN+U+rVV10 (U = 2.3 eV on Co)", "program": "dft", "known_error": "On oxides and halides with a U in our tests, it missed measured formation enthalpies by 0.03 eV per atom and volumes by 2% on average. Its competing phases and elements may have used any of our builds. Put on one zero, their energies agreed within 0.13 meV per atom in nine of ten, but about one magnetic run in fifty ended in another state."}, "notes": ["A learned potential took the relaxation's first steps, and DFT finished it. No distortion of lower symmetry was looked for, except any that an order of spins or orbitals brings, so the crystal may be unstable against one.", "The values with spin–orbit coupling rest on a further run, with no atom moved and the spins started along c. All the others leave it out. In our tests on four compounds of Pb, formation energies lay 0.12 eV per atom below measured enthalpies on average without the coupling, and 0.03 below with it.", "The hull is built from a list of measured and predicted phases of these elements, in the same method. Most of those were relaxed by a learned potential and then loosely by DFT, which in a few left the potential's cell as it was.", "The energies of the metals with a U, and of O₂, F₂ and Cl₂, each have a shift that is fitted to measured formation enthalpies.", "A label such as Cl1 counts that element's sites, in the structure's order.", "The formation energy is relative to hcp Tl, fcc Pb, Co's fitted energy and Cl₂'s fitted energy.", "Our list of phases has no other structure of this formula, so none was compared.", "In our tests on five chlorides and bromides, the gap in r²SCAN with a U was up to 1.5 eV too narrow.", "With spin–orbit coupling a gap in r²SCAN+U+rVV10 is usually too narrow, so it needn't be nearer the real one than the gap without.", "r²SCAN+U+rVV10 can choose the wrong magnetic order, or give one to a crystal that really has none."], "caution": "Some of these results are doubtful; see the notes after them.", "structure": {"cell": {"a": 8.898, "b": 12.265, "c": 9.636, "beta": 113.51}, "sites": [["Tl", "4e", 0, 0.3576, 0.25], ["Pb", "4a", 0, 0, 0], ["Co", "4e", 0, 0.6839, 0.25], ["Cl", "4e", 0, 0.1118, 0.25], ["Cl", "8f", 0.1291, 0.2113, 0.6361], ["Cl", "8f", 0.1689, 0.422, 0.9464]], "relaxed_in": "r²SCAN+U+rVV10 (U = 2.3 eV on Co)", "before_relaxation": {"source": "a calculated one from the Alexandria database", "space_group": "C2/c", "cell": {"a": 9.162, "b": 12.297, "c": 10.153, "beta": 113.89}, "sites": [["Tl", "4e", 0, 0.3506, 0.25], ["Pb", "4a", 0, 0, 0], ["Co", "4e", 0, 0.6851, 0.25], ["Cl", "4e", 0, 0.1003, 0.25], ["Cl", "8f", 0.1229, 0.211, 0.641], ["Cl", "8f", 0.1676, 0.4244, 0.9266]]}}, "values": {"formation_energy_eV_per_atom": -1.141, "energy_above_hull_meV_per_atom": 79, "band_gap_eV": 3.23, "gap_is_direct": false, "least_direct_gap_eV": 3.24, "density_g_per_cm3": 4.46, "volume_Å3_per_atom": 30.14, "magnetic_order": "antiferromagnetic", "kind_of_order_is_decided_in_this_method": true, "net_moment_μB_per_formula_unit": 0.0, "formation_energy_with_spin_orbit_eV_per_atom": -1.079, "band_gap_with_spin_orbit_eV": 3.07, "dimensions_of_bonding": 3, "is_polar": false, "nearest_neighbours_Å": {"Co–Cl": 2.28, "Pb–Cl": 2.77, "Tl–Cl": 3.01}, "neighbours": {"Tl": "5 Cl (1 at 3.01, 2 at 3.15 and 2 at 3.30 Å) [4 more Cl at 3.87 Å]", "Pb": "6 Cl (2 at 2.77, 2 at 2.93 and 2 at 2.94 Å) [PbCl₆ octahedron, angles 79 to 101°]", "Co": "4 Cl (2 at 2.28 and 2 at 2.29 Å) [CoCl₄ tetrahedron, angles 102 to 115°]", "Cl1": "2 Pb at 2.77 Å and 1 Tl at 3.01 Å", "Cl2": "1 Co at 2.28 Å, 1 Pb at 2.93 Å and 1 Tl at 3.15 Å", "Cl3": "1 Co at 2.29 Å, 1 Pb at 2.94 Å (Co–Cl–Pb 128°) and 1 Tl at 3.30 Å"}, "lowest_mixture_of_other_formulas": [{"formula": "TlPb2Cl5", "space_group": "P2_1/c", "share_of_atoms": 0.5, "formation_energy_eV_per_atom": -1.346, "structure_is_from": "the Materials Project"}, {"formula": "TlCoCl3", "space_group": "Pnma", "share_of_atoms": 0.312, "formation_energy_eV_per_atom": -1.117, "structure_is_by_analogy": true}, {"formula": "CoCl2", "space_group": "R-3m", "share_of_atoms": 0.188, "formation_energy_eV_per_atom": -1.06, "structure_is_from": "the Materials Project"}], "energy_above_that_mixture_meV_per_atom": 79}, "notes_on_the_results": {"notes": ["The lowest orders that were compared lie within 1 meV per magnetic atom of each other, so in this method the crystal would order only below about 10 K, if at all, unless other pairs of spins couple more strongly.", "Through its 5 Cl, Tl shares edges with 2 Pb and 1 Co, and corners with 2 Pb and 2 Co. Through its 6 Cl, Pb shares edges with 2 Tl, and corners with 2 Tl, 2 Pb (Pb–Cl–Pb 121°) and 4 Co. Through its 4 Cl, Co shares an edge with 1 Tl, and corners with 2 Tl and 4 Pb.", "Occupations of the d shells' natural orbitals, out of 1 for each spin, with U = 2.3 eV on Co: Co, majority 1.00 × 3, 0.99 × 2 and minority 0.99 × 2, 0.12, 0.11, 0.09.", "The electrons with a U may settle in several states, and this is the lowest that a search found in this cell.", "The band gap is indirect, from a point near k = (0.72, 0.04, −0.08) to the zone-boundary point k = (0, 1, 0). At their nearest, the two edges' k-points lie 0.24 Å⁻¹ apart. The least direct gap lies at a point near k = (0.21, 0.99, 0.07). Here k is in the reciprocal axes of the conventional cell."]}, "run_times": {"relaxation_and_ground_state": ["The learned potential PET-OMat, first guess at the structure, which DFT may not use (16 atoms): 10 s on 4 vCPUs (Intel Xeon).", "r²SCAN+U+rVV10 single point, 16 runs (spin-polarised): from 8 s (16 atoms, 36 k-points, light settings) to 56 s (32 atoms, 18 k-points, light settings) on 16 vCPUs (Intel Xeon), summing to 5.4 min.", "r²SCAN+U+rVV10 single point, 3 runs (16 atoms, light settings): from 10 s (3×3×3 k-mesh) to 32 s (16 k-points, spin-polarised) on 4 vCPUs, summing to 56 s.", "r²SCAN+U+rVV10 search for the lowest filling of the orbitals, 2 runs (16 atoms, 9 k-points, spin-polarised, light settings): 26 s to 3.2 min each on 4 vCPUs.", "r²SCAN+U+rVV10 relaxation, 3 runs (16 atoms, spin-polarised): from 34 s (3×3×3 k-mesh, 7 steps) to 52 s (84 k-points, 2 steps) on 16 vCPUs (Intel Xeon), summing to 2.1 min.", "r²SCAN+U+rVV10 single point with band energies, 4 runs (16 atoms, spin-polarised): from 46 s (16 k-points, bands at 12 k-points) to 66 s (84 k-points, bands at 30 k-points) on 16 vCPUs, summing to 3.8 min.", "r²SCAN+U+rVV10+SOC single point with band energies, 2 runs (16 atoms, 16 k-points): 36 s (bands at 12 k-points) and 93 s (with a search for the band edges over many further k-points) on 16 vCPUs (Intel Xeon).", "Together these used 3.9 vCPU-hours."]}}